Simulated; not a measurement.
{"formula": "Sc2O2S", "space_group": "P6_3/mmc", "property": "Seebeck coefficient against doping and temperature", "of": {"carriers": "electrons"}, "method": {"name": "Boltzmann equation at a constant relaxation time, on HSE06's bands with spin–orbit coupling, as our own script fitted them to its levels and r²SCAN's", "program": "The DFT code and BoltzTraP2 26.3.1", "known_error": "In our only tests with gaps over 1 eV in r²SCAN, on three oxides and TiCoSb, whose gaps reach 2.2 eV, it fell short of all 14 measured coefficients, typically by a third. Our checks add no k-points between the lines that a note describes, so a value can occasionally be off by several times what they show, above all where many bands cross near an edge, as in a supercell."}, "notes": ["Each mass is that of one parabolic band with as many electrons and the same conductivity or Seebeck coefficient.", "The values without an axis are for grains of all orientations side by side.", "While one sign of carrier conducts, the coefficient depends on how the relaxation time changes with energy, and not on its length. The second set of values has scattering in proportion to the density of states, which in doped crystals missed measurements by more, nearly always falling short, and sometimes had the wrong sign.", "The highest power factor is sought among the dopings of 10¹⁷ to 10²¹ per cm³ that give the coefficient the carriers' own sign, and leave the Fermi level within 0.5 eV of the gap.", "Doping only moves the Fermi level in the static crystal's bands, which is crude at 10²¹ per cm³. Phonon drag and polarons are left out, and whether the crystal can be so doped or so heated isn't calculated.", "The remaining notes are on the crystal's structure and ground state.", "The gap in r²SCAN is typically 20 to 30% too narrow, by our tests."], "structure": {"cell": {"a": 3.528, "c": 12.543}, "sites": [["Sc", "4f", "1/3", "2/3", 0.1065], ["O", "4f", "1/3", "2/3", 0.5652], ["S", "2b", 0, 0, 0.25]], "relaxed_in": "r²SCAN", "starting_structure": "a measured one from the Crystallography Open Database"}, "values": {"net_doping_per_cm3": [1e+18, 1e+19, 1e+20, 1e+21], "seebeck_coefficient_microvolt_per_K": {"300 K": [-520, -323, -141, -38], "600 K": [-608, -410, -219, -73], "900 K": [-662, -464, -269, -104]}, "seebeck_coefficient_with_scattering_by_density_of_states_microvolt_per_K": {"300 K": [-480, -283, -104, -18], "600 K": [-561, -363, -174, -37], "900 K": [-609, -411, -218, -56]}, "seebeck_coefficient_by_axis_microvolt_per_K": {"a": {"300 K": [-520, -323, -141, -37], "600 K": [-608, -411, -219, -73], "900 K": [-662, -464, -270, -105]}, "c": {"300 K": [-519, -322, -141, -38], "600 K": [-607, -410, -218, -72], "900 K": [-660, -462, -268, -102]}}, "conductivity_over_relaxation_time_1e18_per_ohm_m_s": {"300 K": [0.037, 0.37, 3.7, 32], "600 K": [0.036, 0.36, 3.5, 31], "900 K": [0.034, 0.34, 3.3, 30]}, "conductivity_over_relaxation_time_by_axis_1e18_per_ohm_m_s": {"a": {"300 K": [0.042, 0.42, 4.2, 36], "600 K": [0.041, 0.41, 4.0, 36], "900 K": [0.039, 0.39, 3.8, 34]}, "c": {"300 K": [0.027, 0.27, 2.6, 22], "600 K": [0.026, 0.26, 2.5, 22], "900 K": [0.024, 0.24, 2.4, 21]}}, "fermi_level_above_the_conduction_band_bottom_eV": {"300 K": [-0.09, -0.03, 0.05, 0.27], "600 K": [-0.24, -0.12, 0.02, 0.27], "900 K": [-0.41, -0.23, -0.04, 0.25]}, "conductivity_mass_in_electron_masses": {"300 K": [0.76, 0.76, 0.77, 0.89], "600 K": [0.79, 0.79, 0.8, 0.91], "900 K": [0.83, 0.83, 0.84, 0.95]}, "seebeck_mass_in_electron_masses": {"300 K": [1.2, 1.2, 1.2, 1.3], "600 K": [1.2, 1.2, 1.2, 1.2], "900 K": [1.2, 1.2, 1.2, 1.3]}, "highest_power_factor_over_relaxation_time_1e10_W_per_m_K2_s": {"300 K": 7.3, "600 K": 20, "900 K": 34}, "doping_at_that_power_factor_per_cm3": {"300 K": 1e+20, "600 K": 3e+20, "900 K": 5e+20}, "seebeck_coefficient_at_that_power_factor_microvolt_per_K": {"300 K": -136, "600 K": -138, "900 K": -144}, "gap_of_these_bands_eV": 3.15}, "ground_state": {"method": "r²SCAN", "program": "dft", "energy_above_hull_meV_per_atom": 0, "magnetic_order": "none"}, "notes_on_the_results": {"notes": ["The bands are r²SCAN's, corrected by a fit to HSE06's own levels at 41 k-points. Near the edges the fit misses a point that is left out of it by about 2 meV, on average.", "The bands have a gap of 3.15 eV.", "The sums count the calculated bands' states within 1.2 eV of the band edges, with BoltzTraP2's limit on the Fermi function's argument (fd._FD_XMAX) set to 60. For the second set, our script finds the mean squared velocity at each energy in bins of 0.005 meV, on up to eight randomly shifted k-meshes.", "BoltzTraP2 interpolated the bands from 178 k-points that symmetry leaves distinct, and misses further points near the edges by about 1 meV. The crystal's lattice planes lie up to 12.5 Å apart, so each k-point near a band edge was put on a line of 12 across the zone, at right angles to those planes. As a check, the sums were repeated with lines of half as many, and with a Fourier series that is smoother from one line to the next, each time with other random shifts. That changes the given tables of Seebeck coefficients and conductivities by 3% or less, with a coefficient's size taken as at least 86 μV/K and at most 500."]}, "run_times": {"this_property": ["r²SCAN+SOC single point with band energies, 3 runs (10 atoms, 98 k-points): from 12 s (bands at 32 k-points) to 31 s (bands at 97 k-points) on 16 vCPUs, summing to 55 s.", "r²SCAN+SOC single point with band energies, 3 runs (10 atoms, 98 k-points): from 13 s (bands at 13 k-points) to 22 s (bands at 10 k-points) on 4 vCPUs (AMD EPYC), summing to 56 s.", "Gaussian-process model of a hybrid's correction to the bands, 3 runs: 1 s each on 4 vCPUs (Intel Xeon), summing to 3 s.", "HSE06+SOC single point with band energies, 2 runs (10 atoms, 50 k-points, light settings): 59 s (bands at 13 k-points) and 70 s (bands at 18 k-points) on 16 vCPUs (AMD EPYC).", "BoltzTraP2, band interpolation and Boltzmann transport, 3 runs (10 atoms, 9 bands): from 21 s (133 irreducible k-points) to 23 s (178 irreducible k-points) on 4 vCPUs (AMD EPYC), summing to 66 s.", "Together these used 57 vCPU-minutes."]}}